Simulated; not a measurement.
{"formula": "La3Ga2Al3", "space_group": "Cmcm", "property": "plasma frequency and Fermi velocity", "method": {"name": "r²SCAN", "program": "The DFT code and BoltzTraP2 26.3.1", "known_error": "In our tests on 28 metals, its plasma frequencies missed the measured ones by 13% in the median and were mostly too high, most of all in the magnets Fe and FeSn, at 1.7 and 2.6 times the measured."}, "notes": ["BoltzTraP2 interpolated the bands from 620 irreducible k-points. The sums over the Fermi surface are at 300 K, without spin–orbit coupling. The plasma frequency is Drude's, unscreened. All electrons are taken to have one mean free path λ, which isn't calculated. Correlations that make electrons heavier are left out."], "structure": {"cell": {"a": 4.314, "b": 11.82, "c": 16.337}, "sites": [["La", "4c", 0, 0.0521, 0.25], ["La", "8f", 0, 0.351, 0.0931], ["Ga", "8f", 0, 0.3542, 0.6176], ["Al", "4c", 0, 0.774, 0.25], ["Al", "8f", 0, 0.0748, 0.0554]], "relaxed_in": "r²SCAN", "starting_structure": "a calculated one from the Alexandria database"}, "values": {"plasma_frequency_eV": 2.32, "rms_fermi_velocity_1e5_m_per_s": 3.02, "resistivity_times_mean_free_path_1e-16_ohm_m2": 29.2, "lowest_plasma_frequency_eV": 1.78, "highest_plasma_frequency_eV": 2.65, "resistivity_times_mean_free_path_along_best_axis_1e-16_ohm_m2": 22.9, "resistivity_times_mean_free_path_along_worst_axis_1e-16_ohm_m2": 49.8}, "ground_state": {"method": "r²SCAN", "program": "dft", "energy_above_hull_meV_per_atom": 41, "magnetic_order": "none"}, "notes_on_the_results": {"notes": ["The plasma frequency is 2.65 eV along a, 2.43 along c and 1.78 along b, with a root mean square of 2.32. On their own k-mesh, these sums have 0.59 states per eV and atom at the Fermi level.", "The resistivity times λ is 22.9 × 10⁻¹⁶ Ω m² along a, 25.5 along c and 49.8 along b, with a harmonic mean of 29.2."]}, "run_times": {"this_property": ["r²SCAN single point with band energies, 7 runs (16 atoms, 120 k-points): from 14 s (bands at 50 k-points) to 59 s (bands at 320 k-points) on 16 vCPUs (AMD EPYC), summing to 4.7 min.", "BoltzTraP2, band interpolation and Boltzmann transport, 4 runs (16 atoms, 9 bands): from 3 s (50 irreducible k-points) to 6 s (620 irreducible k-points) on 4 vCPUs (AMD EPYC), summing to 17 s.", "Together these used 77 vCPU-minutes."]}}